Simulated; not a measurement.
{"material": "amorphous SiO₂/largely crystalline HfO₂ with an oxide layer of 75% Ce and 25% Lu", "family": "dipole layers between amorphous silica and largely crystalline hafnia", "design": {"dopant": "Lu", "codopant": "Ce", "share": 75}, "added_cations_1e14_per_cm2": {"Ce": 5.44, "Lu": 1.81}, "method": "Learned potentials made this structure. NEP89 quenched the two films, and PET-MAD relaxed them, and then, with every mass set to 25 u, melted the middle of the stack at 5000 K, held it at 3200 K for 4.5 ps, cooled it to 1400 K in 9 ps and then to 100 K, and relaxed it. r²SCAN at 500 eV (PAW, Γ point, dipole correction) then relaxed it for up to 12 steps, towards 0.12 eV/Å. Atoms tagged 0 stayed where the potentials put them, and those tagged 2 moved as one body. The undoped stacks' and crystalline oxides' values were calculated beforehand in the DFT code, with the same PAW files. A threshold shift is the vacuum step of a blank, which is the same stack with a layer of HfO₂, less this stack's.", "check_against_measurements": "This method missed its check: for six elements, differences between mean shifts were 0.32 V off, where 0.25 was allowed and predicting no change gives 0.44. That supports a large change's direction, and not its size. The other quantities are unchecked. No measured shift was compared for Ce. No measured shift was compared for Lu.", "limits": "There is no silicon channel, gate metal or fixed charge, and the layer was put at the interface by hand. The potentials have no explicit long-range electrostatics. PET-MAD's energies favour large dipoles more than r²SCAN's do, so it probably exaggerates differences between layers. The slab's free faces can set its gap. The melt's height is fixed by an assumed volume for each oxide, which the added thickness mostly repeats.", "note": "This is one small glass. Its step scatters from glass to glass by 0.6 to 1.2 V, depending on the layer, so only the mean of many is a prediction. A state's shares are as the DFT code divides it among the atoms, and another division would give other shares.", "zero_of_the_shifts": "The blank only adds HfO₂ to HfO₂, which should shift nothing, yet its vacuum step lies 0.26 ± 0.05 V from that of the stack with no layer, for an unknown cause. So the zero of these shifts is unsure by about that much, and those from the blank were mostly more negative than the measured ones.", "threshold_shift_of_all_cells_V": {"mean": -0.427, "standard_error": 0.062, "cells": 127, "mean_from_the_stack_with_no_layer": -0.159}, "r2SCAN": {"vacuum_step_hafnia_less_silica_eV": -0.913, "slab_gap_eV": 0.964, "highest_filled_state_shares": {"O": 0.9, "Si": 0.0, "Hf": 0.03, "Ce": 0.05, "Lu": 0.02}, "lowest_empty_state_shares": {"O": 0.04, "Si": 0.0, "Hf": 0.0, "Ce": 0.96, "Lu": 0.0}, "threshold_shift_V": -0.053, "largest_force_left_eV_per_angstrom": 0.074, "dopants": {"Ce": {"effective_coordination_number": 5.03, "oxygen_bond_angstrom": 2.228, "share_of_its_oxygens_on_Si": 0.58, "share_of_its_oxygens_on_Hf": 0.42}, "Lu": {"effective_coordination_number": 5.08, "oxygen_bond_angstrom": 2.221, "share_of_its_oxygens_on_Si": 0.44, "share_of_its_oxygens_on_Hf": 0.44}}, "Si_O_Si_bridges": 38, "oxygens_on_one_Si": 20, "O_O_bonds": 0}, "HSE06_on_that_structure": {"vacuum_step_hafnia_less_silica_eV": -0.947, "slab_gap_eV": 2.345}, "structure_from_the_learned_potentials": {"cell_angstrom": [10.5, 10.5, 29.0], "elements": "O Si Si Si O O O Si O O O O O O O Si O O Si Si O O Si O O Si O O Si O Si O Si O Si O O O Si O O O O O Si Si O O O Si O O O O Si O O Si O O O O O Si O Si O Si Si Si O O O O Hf O O O Hf Hf O Hf O Hf Hf O O Hf O O O O Hf O O O O Hf Hf O O O Hf O O Hf O O O O Hf O Hf Hf O O Hf Hf Hf O O O O O O O O O Hf O O Hf Hf Hf Hf O O O O Hf O O O O Ce O O Lu Ce O O O O Ce Lu O O O O O O O Ce O Ce O Ce", "tags": "00010101100101010011101101110001011110000001000010010101011110101100010112121211111222221212111212222222112122211212121121221211112122121122211111111111111111111111111", "positions_angstrom": [[7.743, 0.365, 5.413], [9.655, 6.299, 8.031], [7.18, 1.645, 6.288], [8.638, 6.29, 11.039], [1.966, 5.513, 5.615], [2.871, 3.894, 9.595], [10.245, 7.582, 7.246], [2.093, 9.462, 10.206], [0.794, 10.444, 10.57], [6.762, 8.245, 5.218], [7.498, 1.3, 7.866], [6.112, 9.947, 12.648], [8.402, 5.485, 7.381], [5.137, 5.032, 11.894], [0.429, 5.288, 7.953], [6.514, 2.683, 14.856], [3.124, 0.401, 6.639], [3.268, 7.054, 7.377], [3.535, 7.744, 17.19], [2.134, 6.851, 11.928], [6.647, 4.172, 9.946], [9.973, 4.476, 5.661], [5.881, 5.487, 10.531], [7.056, 6.546, 10.888], [5.882, 6.712, 7.206], [9.987, 7.549, 13.313], [6.094, 1.475, 11.084], [7.181, 9.888, 9.946], [1.796, 0.036, 7.509], [5.55, 1.588, 6.088], [4.544, 6.226, 7.964], [1.931, 7.916, 10.706], [3.195, 3.532, 8.056], [9.323, 6.472, 9.584], [2.125, 3.741, 11.008], [0.284, 2.563, 14.25], [3.242, 10.152, 19.625], [1.057, 1.199, 8.404], [6.973, 10.341, 8.415], [4.412, 6.795, 5.079], [4.245, 4.676, 7.581], [9.366, 8.758, 5.227], [4.045, 2.17, 8.164], [1.798, 5.292, 11.477], [7.913, 9.271, 5.807], [8.308, 4.665, 5.984], [7.144, 5.593, 5.18], [2.264, 9.379, 8.554], [0.87, 2.737, 10.684], [2.872, 6.86, 5.799], [5.365, 10.351, 8.057], [4.828, 6.264, 9.551], [7.734, 9.245, 7.456], [3.329, 10.195, 10.969], [6.051, 6.814, 5.594], [9.297, 1.721, 9.81], [7.751, 3.126, 5.958], [6.928, 0.074, 11.399], [1.09, 7.343, 13.087], [8.326, 0.596, 12.05], [9.86, 9.079, 13.836], [1.903, 3.441, 7.044], [8.956, 4.825, 11.812], [0.908, 4.65, 6.52], [3.619, 6.994, 12.555], [4.707, 5.935, 13.205], [0.64, 10.018, 6.538], [0.274, 8.526, 6.047], [4.538, 0.976, 7.206], [0.376, 1.38, 9.878], [1.712, 7.989, 5.409], [9.681, 0.513, 15.712], [2.534, 6.588, 16.771], [2.118, 5.967, 22.1], [10.399, 2.286, 16.342], [10.092, 2.471, 21.893], [6.054, 4.27, 20.354], [2.119, 9.467, 22.103], [1.961, 4.061, 18.608], [9.814, 6.191, 19.789], [5.9, 0.832, 20.118], [5.23, 6.021, 19.592], [5.851, 10.0, 17.883], [3.585, 9.466, 23.5], [6.249, 0.723, 22.398], [7.364, 2.474, 22.101], [4.837, 5.972, 21.916], [6.249, 7.721, 22.399], [8.605, 6.096, 17.013], [4.88, 0.72, 23.873], [7.08, 8.994, 15.305], [7.695, 4.223, 23.917], [9.762, 2.468, 19.776], [0.619, 2.369, 18.321], [8.806, 4.31, 19.421], [7.362, 9.472, 22.103], [3.154, 2.282, 18.791], [3.585, 2.465, 23.5], [8.842, 2.471, 23.481], [10.134, 7.721, 23.848], [7.694, 0.724, 23.916], [10.09, 5.97, 21.893], [3.584, 5.966, 23.498], [4.836, 9.471, 21.917], [3.705, 4.66, 19.386], [7.755, 4.346, 17.498], [2.437, 7.715, 23.917], [6.151, 2.714, 18.27], [2.437, 4.216, 23.916], [4.88, 7.717, 23.874], [1.005, 0.716, 22.381], [6.724, 1.245, 15.778], [7.144, 1.036, 18.196], [1.005, 4.216, 22.378], [0.729, 0.743, 20.258], [2.436, 0.716, 23.921], [4.845, 2.737, 19.789], [8.842, 5.97, 23.481], [9.578, 4.197, 13.864], [9.364, 4.028, 15.865], [10.135, 4.218, 23.849], [6.039, 7.75, 20.329], [10.132, 0.721, 23.849], [4.88, 4.22, 23.874], [0.634, 5.668, 18.398], [4.838, 2.473, 21.917], [8.685, 2.355, 17.664], [3.031, 9.318, 16.932], [9.982, 9.369, 19.752], [8.783, 7.813, 19.415], [2.12, 2.465, 22.102], [5.0, 9.41, 19.689], [1.004, 7.717, 22.378], [8.841, 9.47, 23.481], [1.943, 0.57, 18.509], [7.364, 5.971, 22.102], [0.951, 4.953, 14.201], [5.1, 2.373, 14.103], [7.695, 7.721, 23.915], [6.249, 4.222, 22.399], [10.09, 9.471, 21.893], [0.67, 7.735, 20.308], [0.332, 8.078, 15.999], [9.326, 6.359, 14.238], [0.385, 6.025, 16.251], [4.884, 7.781, 16.261], [4.079, 7.628, 18.744], [5.093, 9.868, 15.793], [2.496, 3.495, 14.474], [6.631, 3.985, 15.808], [9.23, 7.51, 11.894], [6.238, 5.698, 17.944], [3.56, 10.422, 14.262], [8.186, 10.428, 14.241], [6.784, 6.885, 15.815], [2.879, 2.944, 12.228], [0.447, 9.794, 18.079], [5.987, 6.498, 13.947], [7.804, 2.816, 13.76], [0.818, 3.985, 20.292], [1.599, 3.882, 16.557], [8.63, 0.634, 19.574], [7.912, 2.804, 10.976], [3.832, 5.0, 14.225], [1.192, 9.774, 15.465], [1.719, 1.15, 16.376], [4.203, 0.877, 12.52]]}, "structure_after_r2SCAN": {"cell_angstrom": [10.5, 10.5, 29.0], "elements": "O Si Si Si O O O Si O O O O O O O Si O O Si Si O O Si O O Si O O Si O Si O Si O Si O O O Si O O O O O Si Si O O O Si O O O O Si O O Si O O O O O Si O Si O Si Si Si O O O O Hf O O O Hf Hf O Hf O Hf Hf O O Hf O O O O Hf O O O O Hf Hf O O O Hf O O Hf O O O O Hf O Hf Hf O O Hf Hf Hf O O O O O O O O O Hf O O Hf Hf Hf Hf O O O O Hf O O O O Ce O O Lu Ce O O O O Ce Lu O O O O O O O Ce O Ce O Ce", "tags": "00010101100101010011101101110001011110000001000010010101011110101100010112121211111222221212111212222222112122211212121121221211112122121122211111111111111111111111111", "positions_angstrom": [[7.743, 0.365, 5.413], [9.655, 6.299, 8.031], [7.18, 1.645, 6.288], [8.604, 6.452, 10.995], [1.966, 5.513, 5.615], [2.856, 3.917, 9.584], [10.245, 7.582, 7.246], [2.099, 9.537, 10.192], [0.792, 10.509, 10.585], [6.762, 8.245, 5.218], [7.498, 1.3, 7.866], [6.078, 10.163, 12.617], [8.402, 5.485, 7.381], [5.154, 5.11, 11.898], [0.429, 5.288, 7.953], [6.534, 2.927, 14.7], [3.124, 0.401, 6.639], [3.268, 7.054, 7.377], [3.506, 8.091, 16.993], [2.087, 6.938, 11.894], [6.668, 4.281, 9.942], [9.973, 4.476, 5.661], [5.874, 5.582, 10.533], [7.02, 6.68, 10.849], [5.882, 6.712, 7.206], [9.956, 7.814, 13.192], [6.118, 1.602, 10.936], [7.168, 9.911, 9.954], [1.796, 0.036, 7.509], [5.55, 1.588, 6.088], [4.544, 6.226, 7.964], [1.94, 8.0, 10.68], [3.195, 3.532, 8.056], [9.313, 6.54, 9.558], [2.052, 3.847, 10.967], [0.214, 2.787, 14.135], [3.174, 10.522, 19.442], [1.057, 1.199, 8.404], [6.973, 10.341, 8.415], [4.412, 6.795, 5.079], [4.245, 4.676, 7.581], [9.366, 8.758, 5.227], [4.045, 2.17, 8.164], [1.712, 5.403, 11.389], [7.913, 9.271, 5.807], [8.308, 4.665, 5.984], [7.144, 5.593, 5.18], [2.264, 9.379, 8.554], [0.812, 2.812, 10.655], [2.872, 6.86, 5.799], [5.365, 10.351, 8.057], [4.795, 6.301, 9.552], [7.734, 9.245, 7.456], [3.339, 10.313, 10.892], [6.051, 6.814, 5.594], [9.29, 1.772, 9.742], [7.751, 3.126, 5.958], [6.906, 0.206, 11.344], [1.05, 7.523, 13.019], [8.306, 0.763, 11.958], [9.85, 9.355, 13.676], [1.903, 3.441, 7.044], [8.935, 5.001, 11.756], [0.908, 4.65, 6.52], [3.562, 7.036, 12.54], [4.695, 6.032, 13.189], [0.64, 10.018, 6.538], [0.274, 8.526, 6.047], [4.538, 0.976, 7.206], [0.367, 1.424, 9.86], [1.712, 7.989, 5.409], [9.668, 0.802, 15.626], [2.51, 6.932, 16.566], [2.049, 6.389, 21.917], [10.329, 2.596, 16.243], [10.022, 2.894, 21.71], [6.016, 4.688, 20.165], [2.05, 9.889, 21.92], [1.911, 4.472, 18.464], [9.778, 6.602, 19.598], [5.841, 1.228, 19.938], [5.194, 6.424, 19.404], [5.777, 10.377, 17.712], [3.516, 9.888, 23.317], [6.18, 1.145, 22.215], [7.296, 2.896, 21.918], [4.768, 6.394, 21.733], [6.18, 8.143, 22.216], [8.593, 6.422, 16.865], [4.811, 1.142, 23.69], [7.062, 9.287, 15.189], [7.626, 4.645, 23.734], [9.694, 2.86, 19.628], [0.562, 2.782, 18.181], [8.763, 4.697, 19.24], [7.293, 9.895, 21.92], [3.115, 2.695, 18.61], [3.516, 2.888, 23.317], [8.773, 2.893, 23.298], [10.065, 8.143, 23.665], [7.624, 1.146, 23.733], [10.021, 6.392, 21.71], [3.515, 6.388, 23.315], [4.768, 9.894, 21.734], [3.67, 5.061, 19.214], [7.719, 4.683, 17.352], [2.368, 8.138, 23.734], [6.113, 3.095, 18.108], [2.368, 4.638, 23.733], [4.811, 8.14, 23.69], [0.936, 1.138, 22.198], [6.736, 1.524, 15.651], [7.072, 1.392, 18.081], [0.936, 4.638, 22.195], [0.682, 1.16, 20.086], [2.367, 1.138, 23.738], [4.796, 3.165, 19.611], [8.773, 6.392, 23.298], [9.571, 4.451, 13.762], [9.34, 4.337, 15.746], [10.066, 4.64, 23.666], [5.99, 8.153, 20.138], [10.063, 1.143, 23.666], [4.811, 4.642, 23.692], [0.606, 6.074, 18.219], [4.769, 2.895, 21.734], [8.624, 2.689, 17.535], [3.017, 9.662, 16.713], [9.938, 9.768, 19.569], [8.75, 8.222, 19.195], [2.05, 2.887, 21.92], [4.93, 9.8, 19.522], [0.935, 8.139, 22.196], [8.772, 9.893, 23.298], [1.894, 1.002, 18.381], [7.295, 6.394, 21.918], [0.946, 5.151, 14.054], [5.15, 2.56, 13.921], [7.626, 8.143, 23.732], [6.18, 4.644, 22.216], [10.021, 9.893, 21.71], [0.617, 8.143, 20.117], [0.289, 8.439, 15.88], [9.302, 6.631, 14.125], [0.368, 6.366, 16.061], [4.853, 8.114, 16.066], [4.027, 8.004, 18.55], [5.069, 10.202, 15.623], [2.445, 3.655, 14.461], [6.643, 4.239, 15.627], [9.193, 7.72, 11.78], [6.192, 6.06, 17.739], [3.451, 10.772, 14.125], [8.191, 10.706, 14.168], [6.765, 7.192, 15.7], [2.819, 3.096, 12.197], [0.426, 10.218, 17.899], [5.972, 6.693, 13.848], [7.819, 3.009, 13.606], [0.758, 4.404, 20.12], [1.554, 4.234, 16.429], [8.584, 1.004, 19.438], [7.95, 2.921, 10.921], [3.878, 5.104, 14.25], [1.187, 10.118, 15.345], [1.704, 1.55, 16.226], [4.195, 1.125, 12.369]]}, "run_times": ["melt and quench of 2 cells with the learned potential PET-MAD, 64 runs (167 atoms): 2,022 to 11,481 s each on 4 vCPUs (AMD EPYC, Intel Xeon).", "r²SCAN relaxation, 128 runs (167 atoms): 419 to 11,751 s each on 16 vCPUs (AMD EPYC, Intel Xeon).", "HSE06 single point, 4 runs (167 atoms): 603 to 1,278 s each on 16 vCPUs (AMD EPYC, Intel Xeon)."]}